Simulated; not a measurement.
{"formula": "CaSO4", "space_group": "Pmn2_1", "property": "electric field gradients and quadrupole couplings", "method": {"name": "r²SCAN", "program": "dft", "known_error": "In our tests on 74 crystals, 83 quadrupole couplings of various elements lay typically 10% from the measured ones, and within 25% four times in five, though small ones can be far off."}, "notes": ["The gradients are for atoms at rest. Vzz is the tensor's principal value of largest size. A coupling is the size of eQVzz/h, for the isotope's tabulated quadrupole moment Q (Stone, IAEA, INDC(NDS)-0833, 2021). A site's number counts its element's sites in the structure's order.", "The remaining notes are on the crystal's structure and ground state.", "The gap in r²SCAN is typically 20 to 30% too narrow, by our tests."], "structure": {"cell": {"a": 6.894, "b": 4.741, "c": 4.696}, "sites": [["Ca", "2a", 0, 0.1476, 0], ["S", "2a", 0, 0.6612, 0.5044], ["O", "2a", 0, 0.3568, 0.4405], ["O", "2a", 0, 0.6868, 0.8191], ["O", "4b", 0.1722, 0.8024, 0.3809]], "relaxed_in": "r²SCAN", "starting_structure": "a calculated one from the Open Quantum Materials Database"}, "values": {"sites": {"Ca": {"Vzz_1e21_V_per_m2": 2.99, "asymmetry": 0.06, "isotope": "43Ca", "quadrupole_coupling_size_MHz": 2.95, "highest_NQR_line_MHz": 0.632}, "S": {"Vzz_1e21_V_per_m2": -0.5, "asymmetry": 0.65, "isotope": "33S", "quadrupole_coupling_size_MHz": 0.844, "highest_NQR_line_MHz": 0.451}, "O1": {"Vzz_1e21_V_per_m2": 13.0, "asymmetry": 0.15, "Vzz_axis": "towards a neighbouring S", "isotope": "17O", "quadrupole_coupling_size_MHz": 8.06, "highest_NQR_line_MHz": 2.41}, "O2": {"Vzz_1e21_V_per_m2": 13.0, "asymmetry": 0.17, "Vzz_axis": "along c (towards a neighbouring S)", "isotope": "17O", "quadrupole_coupling_size_MHz": 8.07, "highest_NQR_line_MHz": 2.41}, "O3": {"Vzz_1e21_V_per_m2": 13.5, "asymmetry": 0.1, "Vzz_axis": "towards a neighbouring S", "isotope": "17O", "quadrupole_coupling_size_MHz": 8.35, "highest_NQR_line_MHz": 2.5}}}, "ground_state": {"method": "r²SCAN", "program": "dft", "energy_above_hull_meV_per_atom": 31, "magnetic_order": "none"}, "notes_on_the_results": {"notes": ["By Löwdin's projections, O1's p orbital along the axis of Vzz holds 1.45 electrons, and the two across it 1.78 each on average; O2's p orbital along the axis of Vzz holds 1.45 electrons, and the two across it 1.78 each on average; O3's p orbital along the axis of Vzz holds 1.45 electrons, and the two across it 1.78 each on average. These counts move charge from anions to cations, so they compare only between sites with like neighbours, and to about 0.03 electron. In our tests such counts followed large changes of a gradient, but not always those of about 10%.", "The remaining notes are on the crystal's structure and ground state.", "The crystal lies 31 meV per atom above another structure of this formula, a measured one (COD 9017811) in space group Cmcm."]}, "run_times": {"this_property": ["r²SCAN single point with electric field gradients (12 atoms, 240 k-points): 11 s on 4 vCPUs (AMD EPYC).", "r²SCAN single point (12 atoms, 240 k-points): 17 s on 4 vCPUs (AMD EPYC).", "Together these used 1.9 vCPU-minutes."]}}